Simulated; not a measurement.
{"molecule": "HOCH2CH2OH", "what": "The cross section and rate for the ionisation of ethylene glycol by electrons, with its polarisability, in the gas", "formula": "C2H6O2", "smiles": "OCCO", "about": "Each species is calculated as one molecule in vacuum, in its lowest form found. Molecules are chosen to fill series, and some have never been made.", "series": ["The ions of the hydroxyl compounds ROH, in the gas"], "method": {"structure": "The lowest form found of the neutral, a singlet, from starts that the learned potential OrbMol-v2 proposed. It was relaxed in ωB97X-D3(BJ), in PySCF.", "cross_section": "The binary-encounter-Bethe (BEB) model of Kim and Rudd (Phys. Rev. A 50, 3954), a formula with no fitted constant, on the binding and kinetic energies of Hartree–Fock orbitals from PySCF 2.15.1. Those are in def2-TZVP. The level with the largest share (98%) of the orbital that ωB97X-D3(BJ)'s ion lacks is moved to ωB97M-V's vertical ionisation energy, as is any that lies above that, and the others keep Hartree–Fock's energies, which are often too deep. The rates depend strongly on those levels, so they're rougher than the peak. It's the total over all the ions that a collision gives, but leaves out excitation followed by autoionisation. Orbitals of like energies are listed together.", "on_G₀W₀'s_levels": "The same sum, on ωB97X-D3(BJ)'s orbitals in that basis, with their binding energies from PySCF's G₀W₀ (density-fitted, by analytic continuation), and with no level moved. Each estimates a band of the photoelectron spectrum, without spin–orbit coupling, though beyond about 20 eV a real band often breaks up into satellites. Levels that DFT puts deeper than 40 eV only keep DFT's energies, and are marked so. A level's make-up is Löwdin's, in the free atoms' orbitals.", "dipole_and_polarisability": "ωB97M-V without its VV10 term, in PySCF, with all electrons in x2c-TZVPPall and diffuse functions. The polarisability is the electronic part alone, from the dipole in small static fields."}, "checks_against_measurements": ["On 13 measured peak cross sections of main-group molecules (etchants, CO2 and halides of Si, Ga, Ge and Sn), BEB on Hartree–Fock's levels is off by a mean of 1.54 Å² (20.6%), and it misses the limits that were set beforehand (20% in values, 50% in their differences, and 85% of those with the right sign). Its mean signed error is -9.8%, and its largest is 3.71 Å². Its differences between related molecules are 38% off, and 10 of the 11 that are clearly not zero have the right sign. On those 13, BEB on G₀W₀'s levels is off by 22.7%, and misses the limits too. On 7 more (alcohols, oxides of nitrogen and C2H2), which are too few to judge, the two are off by 12.5% and 20.6%, or 16.1% and 19.5% with a rough value for SiMe4.", "The rates, and the cross sections away from the peak, aren't checked.", "On 240 measured photoelectron bands up to 20 eV, of 50 small closed-shell molecules with no metal (matched in order), G₀W₀ is off by a mean of 0.24 eV (1.6%) and at most 1.0 eV, which passes the limit of 3% that was set beforehand. On 58 measured first bands of closed shells, many with heavy atoms, G₀W₀ is off by a mean of 0.15 eV (1.3%) and at most 0.5 eV, which passes the limit of 3% that was set beforehand. Radicals' aren't checked.", "On 16 measured polarisabilities (of hydrides, halides, three metallocenes and OsO4), ωB97M-V is off by a mean of 0.31 Å³ (3.6%), which passes the limit of 6% that was set beforehand, as do its trends. Its mean signed error is -2.2%, and its largest is 0.93 Å³. Its differences between related molecules are 11% off, and 23 of the 23 that are clearly not zero have the right sign."], "vertical_ionisation_energy_eV": {"ωB97M-V": 10.51, "PBE0-D3(BJ)": 10.27, "r²SCAN-D4": 9.97, "B2GP-PLYP-D3(BJ)": 10.66, "CCSD(T)": 10.71}, "Hartree–Fock_orbitals_[binding_eV,kinetic_eV,electrons]": [[12.0, 54.1, 2, "moved to the ionisation energy"], [12.5, 51.3, 2], [13.5, 50.1, 2], [14.6, 54.5, 2], [15.5, 46.5, 2], [16.4, 45.2, 2], [17.7, 44.6, 2], [18.3, 41.3, 2], [19.7, 39.9, 2], [22.8, 42.7, 2], [27.3, 44.0, 2], [36.6, 70.8, 2], [37.5, 66.8, 2], [306.9, 436.0, 4], [559.4, 794.4, 4]], "BEB_cross_section_Å²": {"12 eV": 0.126, "15 eV": 0.613, "20 eV": 2.05, "30 eV": 4.78, "50 eV": 7.45, "70 eV": 8.31, "100 eV": 8.44, "200 eV": 7.1, "500 eV": 4.35, "1000 eV": 2.68}, "its_peak": {"eV": 89, "Å²": 8.48}, "BEB_rate_coefficient_for_Maxwellian_electrons_m³_per_s": {"kT = 2 eV": {"value": 9.6e-17, "with_the_methods'_highest_and_lowest_ionisation_energies": [8.9e-17, 1.2e-16]}, "kT = 3 eV": {"value": 9.5e-16, "with_the_methods'_highest_and_lowest_ionisation_energies": [9.1e-16, 1.1e-15]}, "kT = 5 eV": {"value": 7.5e-15, "with_the_methods'_highest_and_lowest_ionisation_energies": [7.3e-15, 8.1e-15]}, "kT = 10 eV": {"value": 4.7e-14, "with_the_methods'_highest_and_lowest_ionisation_energies": [4.6e-14, 4.8e-14]}}, "on_G₀W₀'s_levels": {"G₀W₀_levels_[binding_eV,kinetic_eV,electrons,make-up]": [[10.8, 58.3, 2, "74% O 2p"], [11.4, 56.3, 2, "73% O 2p"], [12.5, 53.8, 2, "52% O 2p, 23% C 2p"], [13.3, 55.3, 2, "64% O 2p"], [14.6, 44.4, 2, "40% C 2p, 37% O 2p"], [15.2, 43.0, 2, "39% C 2p, 37% O 2p"], [16.4, 42.1, 2, "42% C 2p, 38% O 2p"], [17.2, 42.7, 2, "40% O 2p, 35% C 2p"], [18.4, 39.4, 2, "37% O 2p, 35% C 2p"], [20.9, 44.5, 2, "28% H 1s, 27% C 2s"], [24.3, 45.5, 2, "43% C 2s, 22% H 1s"], [31.7, 71.2, 2, "66% O 2s"], [32.4, 66.5, 2, "60% O 2s"], [280.8, 435.6, 4, "99% C 1s", "DFT's"], [522.9, 793.8, 4, "100% O 1s", "DFT's"]], "BEB_cross_section_Å²": {"12 eV": 0.132, "15 eV": 0.809, "20 eV": 2.58, "30 eV": 5.59, "50 eV": 8.44, "70 eV": 9.3, "100 eV": 9.36, "200 eV": 7.8, "500 eV": 4.75, "1000 eV": 2.92}, "its_peak": {"eV": 86, "Å²": 9.43}, "BEB_rate_coefficient_for_Maxwellian_electrons_m³_per_s": {"kT = 2 eV": 1.2e-16, "kT = 3 eV": 1.2e-15, "kT = 5 eV": 9.2e-15, "kT = 10 eV": 5.5e-14}, "agreement": "Its first level, at 10.78 eV, is 3% above ωB97M-V's vertical ionisation energy. Its peak is 11% above that on Hartree–Fock's levels, and its rate at kT = 3 eV is 25% above theirs."}, "in_ωB97M-V": {"dipole_moment_D": 2.48, "mean_polarisability_Å³": 5.62}, "atoms_in_ωB97X-D3(BJ)_Å": "O 0.000 0.000 0.000; C -1.175 -0.637 0.464; C -2.330 -0.435 -0.494; O -1.945 -1.031 -1.731; H 0.125 -0.292 -0.910; H -1.418 -0.199 1.435; H -1.008 -1.714 0.604; H -2.514 0.638 -0.621; H -3.236 -0.909 -0.094; H -2.548 -0.742 -2.420", "run_times": ["ωB97X-D3(BJ) relaxations of a neutral species, with its vibrations, and its single points in four functionals and with spin–orbit coupling, and its ions at that structure, its Hartree–Fock orbitals and its dipole in small fields, in PySCF (10 atoms): 322 s on 4 vCPUs (Intel Xeon).", "ωB97X-D3(BJ) single points of a neutral and its cation, with the neutral's Hartree–Fock orbitals and G0W0 levels, in PySCF (10 atoms): 22 s on 4 vCPUs (AMD EPYC)."]}